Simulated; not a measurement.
{"formula": "Ba2MgAg4Ge3", "space_group": "P-4m2", "property": "orbital make-up of the electronic states", "method": {"name": "r²SCAN, with Löwdin's projections of the states", "program": "our DFT code", "known_error": "In our tests on 61 crystals, our DFT code and VASP agreed within 0.05 eV on a centre and 1 point on a share nine times in ten, but another choice of orbitals often changes a share by 10 to 60% of itself, and typically moves a centre by 0.1 eV, or by 0.3 for an early metal's d and 0.7 for a metal's p."}, "notes": ["Our DFT code projects the states on free atoms' orbitals, made orthogonal by Löwdin's method, and our own script averages over energy, so counts and shares are approximate.", "A shell's centre is the mean energy of the middle 80% of its filled states, over all its element's atoms, and its marks are the means around their 10% and 90% points. Its count includes its share of the bonds, so a formally empty shell has one too.", "Energies are from the Fermi level, and states are counted down to −12 eV, or −17 for Ba 5p, Ge 4s and Ge 4p. A shell may have gaps between its marks, so its centre is a mean and needn't be a level. Weight in a distant band can pull a mark far out, and the centre too.", "Densities of states are of both spins, and are converged to about 5%, except beside narrow peaks and in dips. Those at the Fermi level are averaged over about 0.1 eV, so beside a steep edge they take in its tail.", "The rest of the states lies in shells that aren't named, such as most elements' outer s, or in no orbital, as between the atoms. Most metals' empty p shells aren't projected on, so their neighbours' counts and shares take in part of that weight.", "The empty d shell of Ba is projected on for the shares, and not for the counts.", "The d shell of Ba is wide enough to take in part of the neighbours' states, so its weight at the Fermi level can be too high.", "These states are calculated without spin–orbit coupling, which would split Ba 5p."], "structure": {"cell": {"a": 4.614, "c": 11.081}, "sites": [["Ba", "2g", 0, 0.5, 0.2613], ["Mg", "1a", 0, 0, 0], ["Ag", "1c", 0.5, 0.5, 0.5], ["Ag", "1d", 0, 0, 0.5], ["Ag", "2g", 0, 0.5, 0.867], ["Ge", "1b", 0.5, 0.5, 0], ["Ge", "2g", 0, 0.5, 0.6271]], "relaxed_in": "r²SCAN", "starting_structure": "a calculated one from the Alexandria database"}, "values": {"filled_shells": {"Ba 5p": {"electrons_per_atom": 6.0, "centre_eV": -13.49, "lower_mark_eV": -13.6, "upper_mark_eV": -12.9}, "Ag 4d": {"electrons_per_atom": 9.8, "centre_eV": -5.06, "lower_mark_eV": -5.6, "upper_mark_eV": -4.1}, "Ge 4s": {"electrons_per_atom": 1.7, "centre_eV": -8.22, "lower_mark_eV": -9.2, "upper_mark_eV": -3.0}, "Ge 4p": {"electrons_per_atom": 3.6, "centre_eV": -2.15, "lower_mark_eV": -5.4, "upper_mark_eV": -0.4}}, "states_at_the_fermi_level_per_eV_per_atom": 0.39, "mean_states_per_eV_per_atom_in_ranges_from_the_fermi_level": {"−1.5 to 0 eV": 0.52, "−0.3 to 0 eV": 0.47, "0 to 0.3 eV": 0.43, "0 to 1.5 eV": 0.35}, "shares_at_the_fermi_level_percent": {"Ge 4p": 49, "Ba 5d": 23, "Ag 4d": 8, "Ge 4s": 3, "the rest": 16}, "states_at_the_fermi_level_per_eV_per_atom_of_its_element": {"Ba 5d": 0.46, "Ag 4d": 0.081, "Ge 4s": 0.038, "Ge 4p": 0.64}}, "ground_state": {"method": "r²SCAN", "program": "our DFT code", "energy_above_hull_meV_per_atom": 120, "magnetic_order": "none"}, "notes_on_the_results": {"notes": ["Within 1.5 eV of the Fermi level the density of states, per eV and atom and averaged over about 0.1 eV, is highest (0.71) at −0.70 eV. It stays above half of that from −1.78 to +0.72 eV, which reaches beyond those 1.5 eV. Within 1.5 eV of the Fermi level it is lowest (0.17) at +1.40 eV."]}, "run_times": {"this_property": ["Our DFT code, r²SCAN single point with density of states, 2 runs (10 atoms, 256 k-points, 1,176-point k-mesh for the density of states): 54 to 57 s each on 16 vCPUs (Intel Xeon).", "Of these, the runs added for the analysis of the shells (methods run: r²SCAN) used 15 vCPU-minutes.", "Of these, the runs added for the analysis of the Fermi level (methods run: r²SCAN) used 14 vCPU-minutes.", "A calculation may also rest on runs that weren't added for it."]}}